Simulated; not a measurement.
{"formula": "NdSm3S6", "space_group": "P2_1/m", "property": "relaxed structure and formation energy", "method": {"name": "r²SCAN+rVV10", "program": "our DFT code"}, "notes": ["A learned potential took the relaxation's first steps, and DFT finished it. No distortion of lower symmetry was looked for, except any that an order of spins or orbitals brings, so the crystal may be unstable against one.", "The hull is built from a list of measured and predicted phases of these elements, in the same method. Most of those were relaxed by a learned potential and then loosely by DFT, which in a few left the potential's cell as it was.", "A label such as Sm1 counts that element's sites, in the structure's order.", "The formation energy is relative to double hcp Nd, rhombohedral Sm and orthorhombic S₈.", "Our list of phases has no other structure of this formula, so none was compared.", "Nd and Sm are calculated as trivalent, with their 4f electrons held in the core, so those moments and levels are left out. Their PAW files are pslibrary's, regenerated with an added f projector that was set by agreement with VASP.", "Holding 4f in the core leaves false steps in formation energy from one lanthanide to the next. The energy above the hull mostly cancels these steps. A frozen 4f shell overstates the lanthanides' contraction. In our r²SCAN tests against measured cells, insulators' volumes were typically 2% too large with Pr or Nd and 1 to 2% too small with Dy to Tm, against 0.5% too large with Y, La or Lu. Sm's empty 4f level may really lie below the conduction band, and narrow the gap.", "The gap in r²SCAN+rVV10 is typically 20 to 30% too narrow, by our tests."], "values": {"formation_energy_eV_per_atom": -2.405, "energy_above_hull_meV_per_atom": 30, "band_gap_eV": 1.28, "gap_is_direct": true, "least_direct_gap_eV": 1.28, "density_g_per_cm3": 5.3, "volume_Å3_per_atom": 24.67, "magnetic_order_without_4f_moments": "none", "dimensions_of_bonding": 3, "is_polar": false, "nearest_neighbours_Å": {"Sm–S": 2.71, "Nd–S": 2.9}, "neighbours": {"Nd": "8 S at 2.90 to 3.08 Å", "Sm1 and Sm2": "6 S at 2.71 to 2.85 Å [SmS₆ octahedron, angles 82 to 99°]", "Sm3": "7 S (3 at 2.75, 2 at 2.91 and 2 at 2.98 Å)", "S1": "3 Nd (2 at 2.90 and 1 at 2.97 Å) and 2 Sm at 2.98 Å", "S2 and S3": "4 Sm at 2.71 to 2.91 Å", "S4": "3 Sm (2 at 2.83 and 1 at 2.91 Å) and 2 Nd at 3.04 Å", "S5": "3 Sm (2 at 2.71 and 1 at 2.75 Å) and 1 Nd at 2.96 Å", "S6": "3 Sm (1 at 2.79 and 2 at 2.85 Å) and 2 Nd at 3.08 Å"}, "shortest_distances_of_other_pairs_Å": {"Nd–Sm": 3.97}, "lowest_mixture_of_other_formulas": [{"formula": "Sm2S3", "space_group": "Pnma", "share_of_atoms": 0.5, "formation_energy_eV_per_atom": -2.435, "structure_is_from": "the Materials Project"}, {"formula": "NdSmS3", "space_group": "Pnma", "share_of_atoms": 0.5, "formation_energy_eV_per_atom": -2.434, "structure_is_from": "Alexandria"}], "energy_above_that_mixture_meV_per_atom": 30}, "structure": {"cell": {"a": 11.192, "b": 4.039, "c": 11.508, "beta": 108.48}, "sites": [["Nd", "2e", 0.0469, 0.25, 0.1918], ["Sm", "2e", 0.1617, 0.25, 0.5847], ["Sm", "2e", 0.4356, 0.25, 0.3311], ["Sm", "2e", 0.6816, 0.25, 0.0039], ["S", "2e", 0.1139, 0.25, 0.9623], ["S", "2e", 0.3979, 0.25, 0.5616], ["S", "2e", 0.4791, 0.25, 0.1123], ["S", "2e", 0.7425, 0.25, 0.7757], ["S", "2e", 0.8082, 0.25, 0.2513], ["S", "2e", 0.9171, 0.25, 0.5981]], "relaxed_in": "r²SCAN+rVV10", "before_relaxation": {"source": "a calculated one from the Alexandria database", "space_group": "P2_1/m", "cell": {"a": 11.259, "b": 4.07, "c": 11.558, "beta": 108.3}, "sites": [["Nd", "2e", 0.0459, 0.25, 0.1905], ["Sm", "2e", 0.1612, 0.25, 0.5846], ["Sm", "2e", 0.4344, 0.25, 0.3311], ["Sm", "2e", 0.6816, 0.25, 0.0039], ["S", "2e", 0.1131, 0.25, 0.9619], ["S", "2e", 0.3994, 0.25, 0.5633], ["S", "2e", 0.4773, 0.25, 0.1112], ["S", "2e", 0.7433, 0.25, 0.7761], ["S", "2e", 0.8089, 0.25, 0.2513], ["S", "2e", 0.9172, 0.25, 0.5979]]}}, "notes_on_the_results": {"notes": ["Through its 8 S, Nd shares faces with 2 Nd and 1 Sm, edges with 2 Nd and 6 Sm, and corners with 6 Sm. Through its 6 S, Sm1 shares edges with 3 Nd and 4 Sm, and corners with 2 Nd and 5 Sm (Sm–S–Sm 119 to 129°). Through its 6 S, Sm2 shares edges with 1 Nd and 6 Sm, and corners with 2 Nd and 4 Sm (Sm–S–Sm 119 to 142°). Through its 7 S, Sm3 shares a face with 1 Nd, edges with 2 Nd and 6 Sm, and corners with 2 Nd and 3 Sm.", "The relaxed crystal is itself among the listed phases, one built by analogy with a form of NdY₃S₆.", "No moments survive from a start with parallel spins.", "The band gap is direct, at Γ."], "on_the_method": {"known_error": "On compounds with a large volume per atom in our tests, it missed measured formation enthalpies by 0.06 eV per atom and volumes by 1.7% on average. Its competing phases and elements may have used any of our builds. Put on one zero, their energies agreed within 0.13 meV per atom in nine of ten, but about one magnetic run in fifty ended in another state."}}, "run_times": {"relaxation_and_ground_state": ["The learned potential PET-OMat, first guess at the structure, which DFT may not use (20 atoms): 11 s on 4 vCPUs (AMD EPYC).", "Our DFT code, r²SCAN+rVV10 single point, 2 runs (20 atoms): 13 s (20 k-points, spin-polarised) and 14 s (84 k-points) on 16 vCPUs (Intel Xeon).", "Our DFT code, r²SCAN+rVV10 relaxation (20 atoms, 20 k-points, 5 steps): 11 s on 16 vCPUs (Intel Xeon).", "Our DFT code, r²SCAN+rVV10 single point with band energies (20 atoms, 18 k-points, bands at 60 k-points): 7 s on 16 vCPUs (AMD EPYC).", "Our DFT code, r²SCAN+rVV10 single point with band energies (20 atoms, 18 k-points, bands at 5 k-points): 24 s on 4 vCPUs (Intel Xeon).", "Together these used 14 vCPU-minutes."]}}